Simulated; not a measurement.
{"formula": "CaNiH3BP2O10", "space_group": "C2/c", "property": "Bader charges", "method": {"name": "r²SCAN+U (U = 2.4 eV on Ni), with Bader's analysis of the density", "program": "our DFT code", "known_error": "In our tests on over 100 crystals, our DFT code's and VASP's mean charges of an element differed by 0.01 e in the median, and by about 0.3 e at most, in perchlorates, where our DFT code's match a calculation with all the electrons."}, "notes": ["Sites are numbered by element in the order of the structure's list, and are given only where an element's atoms differ by 0.05 e or more.", "A Bader charge is not an oxidation state: in a salt it's usually smaller, and in an alloy it also counts how the atoms share the space.", "Our own script averages the atoms' charges, and gives any maximum of the density on a bond between two like atoms of a non-metal or metalloid to those atoms.", "The remaining notes are on the crystal's structure and ground state.", "In our tests on oxides of divalent Mn or Ni, the gap in r²SCAN with a U was mostly too narrow, by up to 1.8 eV.", "r²SCAN+U can choose the wrong magnetic order, or give one to a crystal that really has none."], "structure": {"cell": {"a": 10.275, "b": 8.308, "c": 9.156, "beta": 116.02}, "sites": [["Ca", "4e", 0, 0.1262, 0.25], ["Ni", "4c", 0.25, 0.25, 0], ["H", "4d", 0.25, 0.25, 0.5], ["H", "8f", 0.0149, 0.3253, 0.5828], ["B", "4e", 0, 0.5254, 0.25], ["P", "8f", 0.2168, 0.0664, 0.673], ["O", "8f", 0.0589, 0.3831, 0.8998], ["O", "8f", 0.1153, 0.4124, 0.2558], ["O", "8f", 0.1573, 0.1902, 0.5291], ["O", "8f", 0.1625, 0.1039, 0.7985], ["O", "8f", 0.1645, 0.1032, 0.1134]], "relaxed_in": "r²SCAN+U (U = 2.4 eV on Ni)", "starting_structure": "a measured one from the Crystallography Open Database"}, "values": {"mean_charges_e": {"Ca": 1.68, "Ni": 1.44, "H": 0.63, "B": 2.45, "P": 3.88, "O": -1.52}, "charges_of_unlike_sites_e": {"O1": -1.4, "O2": -1.61, "O3": -1.52, "O4": -1.54, "O5": -1.54}, "mean_basin_volumes_Å3": {"Ca": 12.1, "Ni": 8.7, "H": 1.7, "B": 1.1, "P": 2.8, "O": 14.3}}, "ground_state": {"method": "r²SCAN+U", "program": "our DFT code", "energy_above_hull_meV_per_atom": 0, "magnetic_order": "antiferromagnetic"}, "run_times": {"this_property": ["Our DFT code, r²SCAN+U single point with Bader charges (36 atoms, 128 k-points, spin-polarised): 1.7 min on 16 vCPUs (AMD EPYC)."]}}